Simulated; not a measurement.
{"formula": "Ni2NbAl", "space_group": "Fm-3m", "property": "relaxed structure and ground state", "method": {"name": "HSEsol", "program": "dft", "in_general": "The crystal is relaxed with density functional theory in a plane-wave PAW code, using HSEsol, a hybrid of PBEsol with a quarter of exact exchange at short range, with spin. DFT starts from a learned potential's guess (PET-MAD or PET-OMat) where that lies near the starting structure, and from the starting structure too where the guess goes far. A few collinear magnetic orders are tried wherever a moment survives, and the relaxation keeps the starting symmetry unless such an order lowers it. All this is at 0 K, for perfectly ordered crystals, without zero-point energy, spin–orbit coupling, a Hubbard U or long-range dispersion forces. Here r²SCAN relaxes each crystal first and searches its magnetic orders. HSEsol then relaxes it again on a coarser k-mesh, and its energy is corrected to the usual mesh by the change that r²SCAN shows between the two. In HSE06, where we tested it, that leaves an error of about 2 meV per atom in an insulator, and up to 20 in a metal. Where both functionals give a crystal no moments and a gap of over 0.15 eV, and r²SCAN shows that the coarser mesh displaces its structure, that is corrected in the same way.", "caveats": ["Elemental Ni's magnetic order and energy are in doubt, since its d orbitals have several states. In our tests in HSE06, a ferromagnet of lower symmetry lay 0.05 eV per atom below the cubic one that was compared.", "HSEsol keeps HSE06's screening length, which HSE06's authors chose partly by its agreement with 13 solids' measured band gaps."]}, "notes": ["HSEsol began from r²SCAN's result, and ran on a coarser k-mesh. Its energy is corrected to the usual mesh by the change that r²SCAN shows between the two, which in a metal leaves it uncertain by 5 to 20 meV per atom.", "Elemental Ni's magnetic order and energy are in doubt, since its d orbitals have several states. In our tests in HSE06, a ferromagnet of lower symmetry lay 0.05 eV per atom below the cubic one that was compared."], "values": {"volume_Å3_per_atom": 12.8, "density_g_per_cm3": 7.7, "formation_energy_eV_per_atom": -0.486, "band_gap_eV": 0.0, "magnetic_order": "none"}, "structure": {"cell": {"a": 5.894}, "sites": [["Ni", "8c", 0.25, 0.25, 0.25], ["Nb", "4a", 0, 0, 0], ["Al", "4b", 0.5, 0.5, 0.5]], "relaxed_in": "HSEsol", "starting_structure": "a calculated one from the Materials Project", "before_relaxation": {"space_group": "Fm-3m", "cell": {"a": 5.961}, "sites": [["Ni", "8c", 0.25, 0.25, 0.25], ["Nb", "4a", 0, 0, 0], ["Al", "4b", 0.5, 0.5, 0.5]]}}, "notes_on_the_results": {"notes": ["Relaxed Ni₂NbAl: space group Fm-3m, 4 atoms in the primitive cell, 12.80 Å³ per atom, 7.70 g/cm³", "Neighbours: Ni has 4 Nb at 2.55 Å, 4 Al at 2.55 Å and 6 Ni at 2.95 Å. Nb has 8 Ni at 2.55 Å and 6 Al at 2.95 Å. Al has 8 Ni at 2.55 Å and 6 Nb at 2.95 Å.", "Formation energy: −0.486 eV per atom, from ferromagnetic fcc Ni (space group Fm-3m), bcc Nb (space group Im-3m) and fcc Al (space group Fm-3m).", "Magnetism: no moments. No lower state with moments came from a search in r²SCAN, or from a start with high spins in HSEsol.", "r²SCAN had relaxed the crystal to 13.15 Å³ per atom.", "Band gap (HSEsol): none, so it is a metal."]}, "run_times": {"this_calculation": ["r²SCAN single point, 18 runs: from 2 s (4 atoms, 9×9×9 k-mesh, light settings) to 15 s (8 atoms, 432 k-points, spin-polarised, light settings) on 4 vCPUs (AMD EPYC), summing to 99 s.", "r²SCAN relaxation, 2 runs (4 atoms): 4 s (9×9×9 k-mesh, 4 steps) and 7 s (16×16×16 k-mesh, 5 steps) on 4 vCPUs (AMD EPYC).", "HSEsol single point, 3 runs (4 atoms, 432 k-points): from 55 s to 98 s (both of those: spin-polarised) on 16 vCPUs (AMD EPYC), summing to 3.5 min.", "HSEsol relaxation (4 atoms, 432 k-points, 4 steps): 74 s on 16 vCPUs (AMD EPYC).", "Together these used 84 vCPU-minutes."]}}